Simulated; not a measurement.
{"formula": "SnGe2TeSe2", "space_group": "Cmc2_1", "property": "band gap", "method": {"name": "HSE06, without phonons or spin–orbit coupling, but for the values that name the coupling", "program": "dft", "known_error": "In our tests on 27 semiconductors to which it gave under 1 eV, HSE06 missed the measured gap by 0.2 eV on average."}, "notes": ["HSE06's band edges were sought on its k-mesh, at points where the ground state's bands lie at or near their edges, and where its own levels pointed to a narrower gap. So a place that symmetry doesn't fix is usually taken from those bands, and is only rough.", "The change that spin–orbit coupling makes to the gap is from HSE06 made self-consistent with it.", "In our tests on 16 gaps under 4 eV, HSE06 with the coupling was 0.2 eV narrower than measured on average, and it can be 1 eV narrower in an ionic crystal.", "Coordinates of k are in the reciprocal axes of the conventional cell."], "values": {"band_gap_eV": 0.78, "gap_type": "indirect", "valence_top_at": "near k = (0, 0.52, 0.47)", "conduction_bottom_at": "near k = (0.48, 0.43, 0.4)", "least_direct_gap_eV": 0.86, "least_direct_gap_at": "near k = (0.16, 0.51, 0.48)", "band_gap_with_spin_orbit_eV": 0.68, "gap_type_with_spin_orbit": "indirect, but nearly direct", "least_direct_gap_with_spin_orbit_eV": 0.71}, "structure": {"cell": {"a": 17.612, "b": 6.149, "c": 6.105}, "sites": [["Sn", "4a", 0, 0.2483, 0], ["Ge", "8b", 0.1678, 0.2053, 0.4546], ["Te", "4a", 0, 0.2531, 0.5088], ["Se", "8b", 0.1683, 0.2027, 0.0321]], "relaxed_in": "r²SCAN+rVV10", "starting_structure": "a calculated one from the Alexandria database"}, "ground_state": {"method": "r²SCAN+rVV10", "program": "dft", "energy_above_hull_meV_per_atom": 86, "band_gap_eV": 0.6, "band_gap_with_spin_orbit_eV": 0.52, "magnetic_order": "none"}, "notes_on_the_results": {"notes": ["At their nearest, the two edges' k-points lie 0.20 Å⁻¹ apart."]}, "run_times": {"this_property": ["HSE06 single point with band energies, 2 runs (12 atoms): 23 s (15 k-points, bands at 3 k-points) and 70 s (75 k-points, bands at 9 k-points) on 16 vCPUs (AMD EPYC).", "HSE06+SOC single point with band energies (12 atoms, 15 k-points, bands at 3 k-points): 1.7 min on 32 vCPUs (AMD EPYC).", "Together these used 79 vCPU-minutes."]}}